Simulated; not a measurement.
{"material": "amorphous Sc₁O₀.₉₁N₀.₃₉ on SiGe", "family": "amorphous insulators on silicon, germanium and other cubic channels", "design": {"channel": "SiGe", "host": "Sc", "guest": null, "share": 0.4, "nitrogen": 0.3}, "what": "one periodic stack of partly crystallised Sc₁O₀.₉₁N₀.₃₉ and SiGe(001), with two interfaces", "formula": "Sc56Ge44N26O61Si44", "method": "A stack is periodic, with two abrupt interfaces on SiGe(001), and has no native oxide, interlayer, hydrogen or fixed charge. The insulator has just enough extra anions to take the electrons of the faces' cut bonds. The channel is an unstrained, ordered cell of eight atoms, and not a random alloy. The insulator was melted and quenched between the faces by the learned potential PET-MAD, with every mass set to 25 u, under restraints that keep the channel whole, its back bonds free of anions, the anions apart and the film unpolarised. Then r²SCAN relaxed it for up to about eight steps at one k-point, with the channel's inner planes held, and lined up the two sides by the potentials at their atoms. The insulator's edges are medians over 6 cells of the glass alone, which PET-MAD quenched and r²SCAN relaxed. They are from PBE0 with 1/ε∞ of exact exchange, in one snapshot of PET-MAD's zero-point and 300 K vibrations. The channel's edges are HSE06's at r²SCAN's lattice, with the valence edge raised as spin–orbit coupling raises r²SCAN's. The code is our DFT code, but for the channel's lattice and spin–orbit shift and the glass's ε∞, which are VASP's.", "check_against_measurements": {"summary": "This method failed its check, against internal photoemission from one group on 12 channels and photoemission from seven groups on silicon. Between channels, a change in the insulator's conduction edge over the channel's valence edge was 0.68 eV off (root mean square), where 0.5 was allowed and predicting no change gives 0.70. A change of insulator was 0.69 eV off for electrons, against 0.64, and 0.87 for holes, against 0.92. Without silica, both were about twice as far off as predicting no change. Against internal photoemission, the conduction edges of insulators other than silica lay 0.5 eV too low on silicon, on average, and 0.5 eV too high on germanium. Barriers for holes were 0.7 eV too high on average, and Al₂O₃'s and HfO₂'s on silicon 0.9 to 2.3 eV too high. Nine of the alloy channels weren't compared, SiGe among them. The channel's gap, which the barrier for electrons subtracts, is unchecked, as are the density, the permittivity and the bonds.", "properties": {}}, "caveats": ["The potential feels no long-range field, and it sets where the ions near the interface end up, and so the interface's dipole. Melting eight pairs again in r²SCAN moved their mean barriers by up to 0.7 eV, and the standard errors leave that out.", "A stack has a gap if r²SCAN gives it over 0.3 eV at its one k-point. The others are averaged in, and the mean is unsound if they are the majority.", "By our own rule, a cell is partly crystallised if its cations' strongest Bragg peak is over half a perfect crystal's. Glassy ones have 0.15 to 0.4 of it, and some lie between.", "The hybrid's gaps of these glasses can miss those of real films by about 2 eV either way. Silica's is 9.9 eV against a measured 8.9 (Afanas'ev and Stesmans, 2000)."], "this_stack": {"electron_barrier_ev": 2.299, "hole_barrier_ev": 0.789, "r2scan_gap_at_one_k_point_ev": 0.115}, "mean_of_all_stacks": {"electron_barrier_ev": 1.662, "hole_barrier_ev": 1.426, "percent_with_a_gap": 50.0}, "partly_crystallised": true, "strongest_bragg_peak_of_the_cations": 0.72, "mean_atom_of_the_channel_faces": {"bonds_to_insulator_anions": 1.812, "bonds_to_insulator_cations": 0.062, "bonds_along_the_face": 0.0, "share_with_under_four_bonds": 0.125}, "largest_force_left_ev_angstrom": 0.116, "quench_ps": 13.8, "structure_from_learned_potential": {"lattice_angstrom": [[11.106, 0.0, 0.0], [0.0, 11.106, 0.0], [0.0, 0.0, 31.603]], "sites_fractional": [["Si", 0.0211, 0.0219, 0.4458], ["Ge", 0.2413, 0.2265, 0.4388], ["Si", 0.0208, 0.5284, 0.4457], ["Ge", 0.2394, 0.7486, 0.4456], ["Si", 0.5269, 0.006, 0.4376], ["Ge", 0.7088, 0.2247, 0.4292], ["Si", 0.5079, 0.5158, 0.4349], ["Ge", 0.73, 0.7217, 0.4398], ["Si", 0.1214, 0.3809, 0.4005], ["Ge", 0.3811, 0.1117, 0.3938], ["Si", 0.1169, 0.8751, 0.3988], ["Ge", 0.3675, 0.632, 0.3956], ["Si", 0.6126, 0.3803, 0.3908], ["Ge", 0.8825, 0.1232, 0.3982], ["Si", 0.6262, 0.8678, 0.3948], ["Ge", 0.8866, 0.6246, 0.3966], ["Si", 0.0036, 0.2538, 0.3539], ["Ge", 0.2421, 0.9949, 0.352], ["Si", 0.0024, 0.7527, 0.3521], ["Ge", 0.2451, 0.4988, 0.3528], ["Si", 0.4976, 0.2449, 0.3502], ["Ge", 0.7494, 0.9995, 0.3525], ["Si", 0.4994, 0.7489, 0.3515], ["Ge", 0.7519, 0.5024, 0.3518], ["Si", 0.1223, 0.125, 0.3075], ["Ge", 0.3778, 0.375, 0.3075], ["Si", 0.1223, 0.625, 0.3075], ["Ge", 0.3778, 0.875, 0.3075], ["Si", 0.6223, 0.125, 0.3075], ["Ge", 0.8778, 0.375, 0.3075], ["Si", 0.6223, 0.625, 0.3075], ["Ge", 0.8778, 0.875, 0.3075], ["Si", 0.0027, 0.0, 0.2636], ["Ge", 0.2472, 0.25, 0.2636], ["Si", 0.0027, 0.5, 0.2636], ["Ge", 0.2472, 0.75, 0.2636], ["Si", 0.5027, 0.0, 0.2636], ["Ge", 0.7472, 0.25, 0.2636], ["Si", 0.5027, 0.5, 0.2636], ["Ge", 0.7472, 0.75, 0.2636], ["Si", 0.1223, 0.375, 0.2196], ["Ge", 0.3778, 0.125, 0.2196], ["Si", 0.1223, 0.875, 0.2196], ["Ge", 0.3778, 0.625, 0.2196], ["Si", 0.6223, 0.375, 0.2196], ["Ge", 0.8778, 0.125, 0.2196], ["Si", 0.6223, 0.875, 0.2196], ["Ge", 0.8778, 0.625, 0.2196], ["Si", 0.0027, 0.25, 0.1757], ["Ge", 0.2472, 0.0, 0.1757], ["Si", 0.0027, 0.75, 0.1757], ["Ge", 0.2472, 0.5, 0.1757], ["Si", 0.5027, 0.25, 0.1757], ["Ge", 0.7472, 0.0, 0.1757], ["Si", 0.5027, 0.75, 0.1757], ["Ge", 0.7472, 0.5, 0.1757], ["Si", 0.1223, 0.125, 0.1318], ["Ge", 0.3778, 0.375, 0.1318], ["Si", 0.1223, 0.625, 0.1318], ["Ge", 0.3778, 0.875, 0.1318], ["Si", 0.6223, 0.125, 0.1318], ["Ge", 0.8778, 0.375, 0.1318], ["Si", 0.6223, 0.625, 0.1318], ["Ge", 0.8778, 0.875, 0.1318], ["Si", 0.0084, 0.0012, 0.0878], ["Ge", 0.2534, 0.2456, 0.0838], ["Si", 0.0073, 0.4998, 0.0852], ["Ge", 0.2444, 0.7513, 0.0842], ["Si", 0.4993, 0.0034, 0.0876], ["Ge", 0.7491, 0.2475, 0.0894], ["Si", 0.5071, 0.4961, 0.0848], ["Ge", 0.7482, 0.7434, 0.0878], ["Si", 0.1258, 0.3693, 0.0383], ["Ge", 0.3882, 0.1221, 0.0365], ["Si", 0.119, 0.8853, 0.0387], ["Ge", 0.3827, 0.6248, 0.0394], ["Si", 0.6276, 0.3574, 0.0416], ["Ge", 0.8872, 0.1321, 0.0469], ["Si", 0.6214, 0.8751, 0.0475], ["Ge", 0.8829, 0.6297, 0.0412], ["Si", 0.9939, 0.2464, 0.9949], ["Ge", 0.2646, 0.9912, 0.9865], ["Si", 0.9647, 0.7912, 0.997], ["Ge", 0.2498, 0.5022, 0.9936], ["Si", 0.5478, 0.2098, 0.9922], ["Ge", 0.7597, 0.9975, 0.0079], ["Si", 0.4937, 0.7752, 0.9993], ["Ge", 0.788, 0.4576, 0.0024], ["O", 0.8413, 0.5885, 0.8093], ["O", 0.0245, 0.1591, 0.6701], ["Sc", 0.1972, 0.7246, 0.7687], ["N", 0.3524, 0.0603, 0.5591], ["O", 0.094, 0.5777, 0.7638], ["O", 0.0974, 0.354, 0.542], ["Sc", 0.2008, 0.2068, 0.5453], ["Sc", 0.6986, 0.4208, 0.7093], ["Sc", 0.6842, 0.6801, 0.6739], ["O", 0.5727, 0.7403, 0.9569], ["N", 0.8323, 0.5884, 0.7164], ["O", 0.0841, 0.0882, 0.5722], ["N", 0.5778, 0.793, 0.5791], ["Sc", 0.4017, 0.8955, 0.9123], ["Sc", 0.1385, 0.4301, 0.8573], ["O", 0.0511, 0.7123, 0.9668], ["Sc", 0.2167, 0.9369, 0.5913], ["Sc", 0.4028, 0.6534, 0.8425], ["O", 0.6487, 0.1047, 0.9798], ["Sc", 0.6826, 0.2004, 0.7735], ["N", 0.5158, 0.5036, 0.8776], ["N", 0.0301, 0.575, 0.88], ["Sc", 0.9087, 0.4485, 0.9094], ["O", 0.3081, 0.5138, 0.812], ["N", 0.373, 0.7666, 0.7914], ["Sc", 0.198, 0.4638, 0.5853], ["N", 0.7577, 0.6964, 0.8935], ["O", 0.5408, 0.5048, 0.7282], ["Sc", 0.6965, 0.9508, 0.7271], ["O", 0.7495, 0.7476, 0.4928], ["Sc", 0.4371, 0.6725, 0.5931], ["O", 0.5921, 0.252, 0.7136], ["N", 0.2963, 0.77, 0.8825], ["O", 0.0398, 0.1484, 0.9598], ["Sc", 0.6655, 0.4753, 0.8331], ["O", 0.3117, 0.6115, 0.7189], ["Sc", 0.9401, 0.4856, 0.7691], ["N", 0.8285, 0.5725, 0.5841], ["Sc", 0.9262, 0.2507, 0.8442], ["N", 0.257, 0.0184, 0.9294], ["Sc", 0.4683, 0.9085, 0.5444], ["N", 0.6228, 0.9832, 0.6642], ["Sc", 0.1935, 0.6946, 0.531], ["O", 0.3151, 0.5594, 0.5456], ["Sc", 0.2232, 0.6986, 0.6673], ["O", 0.8017, 0.1158, 0.7149], ["Sc", 0.9508, 0.7102, 0.5987], ["N", 0.3158, 0.3683, 0.6916], ["O", 0.0863, 0.8327, 0.5599], ["Sc", 0.9099, 0.71, 0.8571], ["Sc", 0.746, 0.7076, 0.7735], ["O", 0.5664, 0.5367, 0.5668], ["N", 0.3072, 0.2721, 0.7712], ["N", 0.3026, 0.8587, 0.6453], ["O", 0.9584, 0.9797, 0.4888], ["O", 0.0487, 0.3858, 0.7163], ["Sc", 0.4223, 0.9467, 0.7843], ["O", 0.0705, 0.0815, 0.8637], ["Sc", 0.1852, 0.1695, 0.8027], ["Sc", 0.951, 0.9566, 0.7826], ["Sc", 0.6905, 0.1659, 0.6646], ["O", 0.4969, 0.6955, 0.6589], ["Sc", 0.9338, 0.2372, 0.6157], ["O", 0.8106, 0.9842, 0.8922], ["N", 0.8822, 0.8905, 0.7284], ["N", 0.2884, 0.3014, 0.8706], ["Sc", 0.1764, 0.9074, 0.854], ["O", 0.8365, 0.8348, 0.5692], ["Sc", 0.401, 0.2193, 0.7156], ["Sc", 0.9478, 0.4562, 0.5441], ["Sc", 0.7075, 0.6882, 0.5503], ["O", 0.0489, 0.342, 0.8066], ["Sc", 0.9671, 0.9847, 0.9178], ["Sc", 0.9599, 0.4711, 0.6678], ["Sc", 0.2234, 0.4386, 0.7445], ["O", 0.1258, 0.1211, 0.4567], ["O", 0.5985, 0.2469, 0.616], ["N", 0.6181, 0.778, 0.7277], ["Sc", 0.7031, 0.9816, 0.836], ["O", 0.8277, 0.3177, 0.5665], ["O", 0.4538, 0.453, 0.4756], ["Sc", 0.4473, 0.4292, 0.5373], ["O", 0.0515, 0.1079, 0.7632], ["Sc", 0.2172, 0.9709, 0.6863], ["Sc", 0.4721, 0.8753, 0.6761], ["Sc", 0.3976, 0.3945, 0.9143], ["Sc", 0.461, 0.1449, 0.508], ["Sc", 0.4306, 0.5089, 0.6761], ["O", 0.8299, 0.7822, 0.651], ["N", 0.8221, 0.0823, 0.6115], ["O", 0.3737, 0.9648, 0.7244], ["O", 0.8192, 0.1167, 0.813], ["Sc", 0.6301, 0.595, 0.9208], ["O", 0.8162, 0.3404, 0.7568], ["Sc", 0.92, 0.9974, 0.6659], ["N", 0.2602, 0.5122, 0.9382], ["O", 0.629, 0.5043, 0.6553], ["O", 0.285, 0.022, 0.8184], ["N", 0.3126, 0.1292, 0.6617], ["Sc", 0.9619, 0.9627, 0.5518], ["O", 0.1214, 0.6253, 0.4643], ["O", 0.6185, 0.6056, 0.4448], ["Sc", 0.1976, 0.2722, 0.6549], ["O", 0.8108, 0.8466, 0.813], ["O", 0.4618, 0.9597, 0.4808], ["Sc", 0.6914, 0.1877, 0.5659], ["N", 0.0305, 0.3191, 0.8927], ["O", 0.9348, 0.4769, 0.4819], ["O", 0.8069, 0.3812, 0.8616], ["N", 0.3049, 0.308, 0.5896], ["O", 0.306, 0.5738, 0.6292], ["O", 0.045, 0.6402, 0.6534], ["O", 0.0707, 0.5928, 0.5623], ["O", 0.0337, 0.8363, 0.8908], ["O", 0.3101, 0.2392, 0.4902], ["Sc", 0.7126, 0.4385, 0.6051], ["O", 0.3909, 0.8659, 0.9787], ["Sc", 0.1622, 0.1875, 0.9063], ["Sc", 0.4021, 0.3561, 0.8191], ["O", 0.0641, 0.381, 0.6255], ["O", 0.5503, 0.274, 0.535], ["Sc", 0.7116, 0.8519, 0.9211], ["O", 0.7457, 0.4899, 0.9498], ["N", 0.6009, 0.0275, 0.7819], ["O", 0.5694, 0.9146, 0.8837], ["O", 0.3257, 0.7978, 0.5587], ["O", 0.9062, 0.3566, 0.9768], ["O", 0.1422, 0.8016, 0.7151], ["Sc", 0.9537, 0.7415, 0.7001], ["Sc", 0.699, 0.9254, 0.6036], ["N", 0.8226, 0.3413, 0.6587], ["N", 0.8612, 0.8936, 0.9727], ["N", 0.6029, 0.1305, 0.455], ["O", 0.6074, 0.0333, 0.5566], ["Sc", 0.1459, 0.6779, 0.915], ["O", 0.595, 0.6283, 0.8025], ["O", 0.0835, 0.8399, 0.8041], ["Sc", 0.4844, 0.6634, 0.7518], ["Sc", 0.4182, 0.1716, 0.6081], ["Sc", 0.9502, 0.2259, 0.7256], ["O", 0.4875, 0.2832, 0.9539], ["O", 0.0647, 0.9236, 0.6441], ["O", 0.5861, 0.3299, 0.8069]]}, "structure_after_r2scan": {"lattice_angstrom": [[11.106, 0.0, 0.0], [0.0, 11.106, 0.0], [0.0, 0.0, 31.603]], "sites_fractional": [["Si", 0.0211, 0.0147, 0.4446], ["Ge", 0.2388, 0.2231, 0.4429], ["Si", 0.0176, 0.5228, 0.4462], ["Ge", 0.2367, 0.7455, 0.4473], ["Si", 0.5211, 0.0052, 0.4393], ["Ge", 0.7046, 0.2211, 0.4302], ["Si", 0.5065, 0.5165, 0.4341], ["Ge", 0.7247, 0.7248, 0.4421], ["Si", 0.1227, 0.3773, 0.4012], ["Ge", 0.3772, 0.1151, 0.3946], ["Si", 0.1187, 0.8714, 0.398], ["Ge", 0.3649, 0.6335, 0.3953], ["Si", 0.6131, 0.3793, 0.3909], ["Ge", 0.882, 0.1217, 0.3985], ["Si", 0.6232, 0.8689, 0.3951], ["Ge", 0.8827, 0.6259, 0.3978], ["Si", 0.003, 0.2526, 0.3544], ["Ge", 0.2421, 0.9943, 0.3523], ["Si", 0.0006, 0.7516, 0.3526], ["Ge", 0.2447, 0.4976, 0.3532], ["Si", 0.4969, 0.2444, 0.3509], ["Ge", 0.7479, 0.9992, 0.353], ["Si", 0.4985, 0.7483, 0.3518], ["Ge", 0.7515, 0.5021, 0.3524], ["Si", 0.1223, 0.125, 0.3075], ["Ge", 0.3778, 0.375, 0.3075], ["Si", 0.1223, 0.625, 0.3075], ["Ge", 0.3778, 0.875, 0.3075], ["Si", 0.6223, 0.125, 0.3075], ["Ge", 0.8778, 0.375, 0.3075], ["Si", 0.6223, 0.625, 0.3075], ["Ge", 0.8778, 0.875, 0.3075], ["Si", 0.0027, 0.0, 0.2636], ["Ge", 0.2472, 0.25, 0.2636], ["Si", 0.0027, 0.5, 0.2636], ["Ge", 0.2472, 0.75, 0.2636], ["Si", 0.5027, 0.0, 0.2636], ["Ge", 0.7472, 0.25, 0.2636], ["Si", 0.5027, 0.5, 0.2636], ["Ge", 0.7472, 0.75, 0.2636], ["Si", 0.1223, 0.375, 0.2196], ["Ge", 0.3778, 0.125, 0.2196], ["Si", 0.1223, 0.875, 0.2196], ["Ge", 0.3778, 0.625, 0.2196], ["Si", 0.6223, 0.375, 0.2196], ["Ge", 0.8778, 0.125, 0.2196], ["Si", 0.6223, 0.875, 0.2196], ["Ge", 0.8778, 0.625, 0.2196], ["Si", 0.0027, 0.25, 0.1757], ["Ge", 0.2472, 0.0, 0.1757], ["Si", 0.0027, 0.75, 0.1757], ["Ge", 0.2472, 0.5, 0.1757], ["Si", 0.5027, 0.25, 0.1757], ["Ge", 0.7472, 0.0, 0.1757], ["Si", 0.5027, 0.75, 0.1757], ["Ge", 0.7472, 0.5, 0.1757], ["Si", 0.1223, 0.125, 0.1318], ["Ge", 0.3778, 0.375, 0.1318], ["Si", 0.1223, 0.625, 0.1318], ["Ge", 0.3778, 0.875, 0.1318], ["Si", 0.6223, 0.125, 0.1318], ["Ge", 0.8778, 0.375, 0.1318], ["Si", 0.6223, 0.625, 0.1318], ["Ge", 0.8778, 0.875, 0.1318], ["Si", 0.0074, 0.0017, 0.0885], ["Ge", 0.2533, 0.2463, 0.0853], ["Si", 0.0043, 0.5018, 0.0861], ["Ge", 0.2432, 0.7534, 0.0853], ["Si", 0.4976, 0.0046, 0.0888], ["Ge", 0.7481, 0.2479, 0.0906], ["Si", 0.5061, 0.4973, 0.0859], ["Ge", 0.7465, 0.7447, 0.0888], ["Si", 0.1236, 0.3695, 0.0414], ["Ge", 0.3855, 0.1228, 0.0384], ["Si", 0.1161, 0.8843, 0.0396], ["Ge", 0.3845, 0.6301, 0.042], ["Si", 0.6262, 0.3591, 0.0434], ["Ge", 0.8852, 0.1329, 0.048], ["Si", 0.621, 0.8781, 0.0492], ["Ge", 0.8791, 0.6315, 0.042], ["Si", 0.9907, 0.2518, 0.9976], ["Ge", 0.261, 0.9934, 0.9896], ["Si", 0.9601, 0.7924, 0.9984], ["Ge", 0.249, 0.5055, 0.999], ["Si", 0.5439, 0.2134, 0.995], ["Ge", 0.7573, 0.9995, 0.0094], ["Si", 0.4927, 0.7806, 0.0015], ["Ge", 0.7831, 0.46, 0.0048], ["O", 0.8176, 0.5971, 0.8108], ["O", 0.0026, 0.1689, 0.6757], ["Sc", 0.1696, 0.7049, 0.7725], ["N", 0.3453, 0.0499, 0.5631], ["O", 0.0846, 0.5457, 0.7844], ["O", 0.0757, 0.3322, 0.5464], ["Sc", 0.188, 0.1914, 0.5493], ["Sc", 0.6802, 0.423, 0.7104], ["Sc", 0.6414, 0.6756, 0.6823], ["O", 0.5743, 0.7423, 0.9607], ["N", 0.8154, 0.5874, 0.7179], ["O", 0.0807, 0.0554, 0.5718], ["N", 0.5665, 0.7938, 0.5833], ["Sc", 0.3938, 0.902, 0.9146], ["Sc", 0.12, 0.4337, 0.85], ["O", 0.0425, 0.7084, 0.9689], ["Sc", 0.2155, 0.9223, 0.5883], ["Sc", 0.3986, 0.6463, 0.847], ["O", 0.6451, 0.1085, 0.9832], ["Sc", 0.6654, 0.2038, 0.7758], ["N", 0.5096, 0.5068, 0.8827], ["N", 0.0274, 0.5778, 0.8799], ["Sc", 0.9017, 0.4586, 0.9097], ["O", 0.3144, 0.5094, 0.8114], ["N", 0.3329, 0.7689, 0.7989], ["Sc", 0.1819, 0.4495, 0.5887], ["N", 0.7608, 0.694, 0.8981], ["O", 0.5361, 0.5297, 0.7276], ["Sc", 0.6618, 0.9533, 0.7303], ["O", 0.7395, 0.753, 0.495], ["Sc", 0.427, 0.6671, 0.5958], ["O", 0.5709, 0.2587, 0.7179], ["N", 0.2951, 0.7667, 0.8885], ["O", 0.035, 0.1577, 0.9619], ["Sc", 0.6524, 0.4798, 0.8355], ["O", 0.2856, 0.6043, 0.7235], ["Sc", 0.9119, 0.4936, 0.7698], ["N", 0.8154, 0.5669, 0.5826], ["Sc", 0.9102, 0.244, 0.8499], ["N", 0.2524, 0.027, 0.9341], ["Sc", 0.4653, 0.9031, 0.5453], ["N", 0.5815, 0.9949, 0.6681], ["Sc", 0.1863, 0.6767, 0.5314], ["O", 0.3001, 0.5414, 0.5471], ["Sc", 0.1956, 0.692, 0.6701], ["O", 0.7809, 0.1209, 0.7199], ["Sc", 0.9479, 0.6927, 0.5946], ["N", 0.3009, 0.3642, 0.6958], ["O", 0.0771, 0.8116, 0.5604], ["Sc", 0.9075, 0.7138, 0.8571], ["Sc", 0.7248, 0.7239, 0.7774], ["O", 0.553, 0.5428, 0.5655], ["N", 0.2848, 0.2638, 0.7751], ["N", 0.2628, 0.856, 0.6479], ["O", 0.9584, 0.9627, 0.4859], ["O", 0.0275, 0.3941, 0.7206], ["Sc", 0.4004, 0.9425, 0.7861], ["O", 0.0533, 0.0927, 0.8663], ["Sc", 0.1591, 0.1558, 0.8047], ["Sc", 0.9245, 0.949, 0.7874], ["Sc", 0.6601, 0.1683, 0.6684], ["O", 0.4646, 0.7008, 0.6609], ["Sc", 0.907, 0.25, 0.622], ["O", 0.809, 0.9891, 0.895], ["N", 0.8381, 0.8782, 0.7379], ["N", 0.2759, 0.3108, 0.8735], ["Sc", 0.1797, 0.8778, 0.8501], ["O", 0.8292, 0.8293, 0.5736], ["Sc", 0.3802, 0.2136, 0.72], ["Sc", 0.9323, 0.4411, 0.5442], ["Sc", 0.6973, 0.6912, 0.5533], ["O", 0.0263, 0.308, 0.8059], ["Sc", 0.9715, 0.9883, 0.9165], ["Sc", 0.9371, 0.4798, 0.6719], ["Sc", 0.2074, 0.4295, 0.749], ["O", 0.1227, 0.1151, 0.4566], ["O", 0.5698, 0.2414, 0.6189], ["N", 0.5752, 0.7876, 0.7336], ["Sc", 0.6851, 0.9893, 0.8405], ["O", 0.8079, 0.3134, 0.5691], ["O", 0.4451, 0.4529, 0.4731], ["Sc", 0.4421, 0.4307, 0.535], ["O", 0.0365, 0.0862, 0.7621], ["Sc", 0.1791, 0.9675, 0.6904], ["Sc", 0.4366, 0.8786, 0.6798], ["Sc", 0.3892, 0.3983, 0.9169], ["Sc", 0.4615, 0.1389, 0.5137], ["Sc", 0.4078, 0.509, 0.6793], ["O", 0.766, 0.7922, 0.6567], ["N", 0.7923, 0.0893, 0.6207], ["O", 0.3357, 0.9536, 0.7285], ["O", 0.8042, 0.1174, 0.8148], ["Sc", 0.627, 0.5981, 0.924], ["O", 0.7969, 0.3457, 0.7592], ["Sc", 0.89, 0.0242, 0.6753], ["N", 0.2596, 0.517, 0.9445], ["O", 0.5964, 0.5042, 0.654], ["O", 0.2693, 0.0167, 0.8232], ["N", 0.2852, 0.1226, 0.6686], ["Sc", 0.9564, 0.9415, 0.5492], ["O", 0.1177, 0.6195, 0.4649], ["O", 0.6151, 0.607, 0.445], ["Sc", 0.1764, 0.2694, 0.6596], ["O", 0.7885, 0.8493, 0.821], ["O", 0.4526, 0.955, 0.4806], ["Sc", 0.6755, 0.1816, 0.5718], ["N", 0.0208, 0.3285, 0.8939], ["O", 0.9309, 0.4668, 0.481], ["O", 0.7958, 0.3875, 0.8638], ["N", 0.2747, 0.289, 0.5971], ["O", 0.285, 0.5676, 0.6312], ["O", 0.0175, 0.6425, 0.6523], ["O", 0.0585, 0.5756, 0.5607], ["O", 0.0363, 0.8362, 0.8932], ["O", 0.3024, 0.2327, 0.4945], ["Sc", 0.6928, 0.4407, 0.6062], ["O", 0.3895, 0.8703, 0.9816], ["Sc", 0.1527, 0.1993, 0.9071], ["Sc", 0.3892, 0.3463, 0.8211], ["O", 0.0431, 0.3837, 0.6297], ["O", 0.5421, 0.2785, 0.5366], ["Sc", 0.7134, 0.853, 0.923], ["O", 0.7376, 0.4873, 0.9528], ["N", 0.5788, 0.0318, 0.7859], ["O", 0.5643, 0.9193, 0.8888], ["O", 0.3202, 0.7852, 0.5584], ["O", 0.9033, 0.363, 0.9816], ["O", 0.1081, 0.7779, 0.7195], ["Sc", 0.9228, 0.7636, 0.6965], ["Sc", 0.6892, 0.9123, 0.6153], ["N", 0.7964, 0.3536, 0.6598], ["N", 0.8577, 0.8945, 0.9756], ["N", 0.5967, 0.1298, 0.455], ["O", 0.5937, 0.0374, 0.5499], ["Sc", 0.1412, 0.6758, 0.9178], ["O", 0.5671, 0.6379, 0.8088], ["O", 0.0519, 0.8192, 0.8083], ["Sc", 0.4533, 0.6633, 0.7586], ["Sc", 0.3954, 0.1593, 0.6159], ["Sc", 0.9385, 0.2314, 0.7364], ["O", 0.4799, 0.2857, 0.9573], ["O", 0.01, 0.9073, 0.6618], ["O", 0.5725, 0.3336, 0.8099]]}, "definitions": "The barrier for holes is the channel's valence edge less the insulator's, and that for electrons is the insulator's conduction edge less the channel's. By our own rule, the glass's valence edge passes over one filled level for every 20 anions, which in oxides usually puts it 0.2 to 0.7 eV under the highest, and with nitrogen can put it further. Its conduction edge passes over up to as many empty levels that are spread over fewer than ten atoms.", "run_times": ["r²SCAN and HSE06 on the channel's crystal in our DFT code (8 atoms): 40 s on 16 vCPUs (AMD EPYC).", "melt, quench and vibrations of the glass with PET-MAD, 6 runs (106 atoms): 2,208 to 2,354 s each on 4 vCPUs (AMD EPYC).", "r²SCAN relaxation of the glass in our DFT code, 6 runs (106 atoms): 88 to 335 s each on 16 vCPUs (AMD EPYC, Intel Xeon).", "levels of the glass in our DFT code, once with HSE06 and twice with dielectric-dependent PBE0, 6 runs (106 atoms): 229 to 548 s each on 16 vCPUs (AMD EPYC, Intel Xeon).", "melt and quench of the insulator on the channel with PET-MAD, 10 runs (231 atoms): 506 to 1,883 s each on 16 vCPUs (AMD EPYC, Intel Xeon).", "r²SCAN relaxation of the stack in our DFT code, 10 runs (231 atoms): 159 to 809 s each on 16 vCPUs (AMD EPYC, Intel Xeon)."]}